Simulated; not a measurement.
{"formula": "ZrPd2P2", "space_group": "P-3m1", "property": "Bader charges", "method": {"name": "r²SCAN, with Bader's analysis of the density", "program": "our DFT code", "known_error": "In our tests on over 100 crystals, our DFT code's and VASP's mean charges of an element differed by 0.01 e in the median, and by about 0.3 e at most, in perchlorates, where our DFT code's match a calculation with all the electrons."}, "notes": ["A Bader charge is not an oxidation state: in a salt it's usually smaller, and in an alloy it also counts how the atoms share the space.", "Our own script averages the atoms' charges, and gives any maximum of the density on a bond between two like atoms of a non-metal or metalloid to those atoms.", "Electrons between the atoms, as in an electride, count as an atom's unless the density has a maximum there."], "values": {"mean_charges_e": {"Zr": 1.76, "Pd": -0.13, "P": -0.75}, "mean_basin_volumes_Å3": {"Zr": 13.6, "Pd": 17.0, "P": 17.6}}, "structure": {"cell": {"a": 3.904, "c": 6.272}, "sites": [["Zr", "1a", 0, 0, 0], ["Pd", "2d", "1/3", "2/3", 0.3586], ["P", "2d", "1/3", "2/3", 0.7585]], "relaxed_in": "r²SCAN", "starting_structure": "a calculated one, made by putting other elements into a structure from the Materials Project or the Crystallography Open Database and relaxing it with the learned potential PET-OMat"}, "ground_state": {"method": "r²SCAN", "program": "our DFT code", "energy_above_hull_meV_per_atom": 25, "magnetic_order": "none"}, "run_times": {"this_property": ["Our DFT code, r²SCAN single point with Bader charges (5 atoms, 1,352 k-points): 15 s on 4 vCPUs (AMD EPYC)."]}}